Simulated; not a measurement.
{"formula": "SnP3O9", "space_group": "P312", "property": "second-order optical susceptibility", "method": {"name": "r²SCAN perturbation theory to third order, for the electrons at low frequency with the ions held", "program": "The DFT code, with our own scripts for the figures over directions", "known_error": "In our tests on 17 crystals with gaps over 1.5 eV in r²SCAN, a main entry was typically 15% from the one measured with infrared light and at worst 3 times it, in NaNO₂, and small entries were far rougher."}, "notes": ["The response has local fields but no excitons, and keeps r²SCAN's own gap, which is about 3.8 eV on its k-mesh, though a mesh can miss the band edges.", "d is half of χ⁽²⁾, in Voigt's notation with x along a and z along c. Symmetry, and Kleinman's at low frequency, gives the entries that aren't listed, and all change sign in the inverted crystal.", "A powder's d is Kurtz and Perry's root mean square over orientations, which ignores phase matching. The largest d is a size, without its sign.", "Miller's ratio is the powder's d over the cube of the mean linear susceptibility.", "A direction in square brackets is a lattice vector's.", "The values leave out spin–orbit coupling.", "The remaining notes are on the crystal's structure and ground state.", "The gap in r²SCAN is typically 20 to 30% too narrow, by our tests."], "caution": "The crystal's structure or ground state is in some doubt; see the notes after the results.", "structure": {"cell": {"a": 6.854, "c": 10.44}, "sites": [["Sn", "1a", 0, 0, 0], ["Sn", "1b", 0, 0, 0.5], ["P", "6l", 0.1238, 0.3957, 0.2786], ["O", "6l", 0.0542, 0.3056, 0.1485], ["O", "6l", 0.102, 0.4881, 0.6963], ["O", "6l", 0.2443, 0.0014, 0.39]], "relaxed_in": "r²SCAN", "starting_structure": "a calculated one from the Materials Project"}, "values": {"powder_d_pm_per_V": 0.13, "largest_d_with_pump_and_harmonic_polarised_alike_pm_per_V": 0.19, "light_polarised_for_that_d": "along [1 −1 0]", "d_pm_per_V": {"d22": 0.19}, "refractive_indices_for_light_polarised": {"across c": 1.533, "along c": 1.592}, "miller_ratio_pm_per_V": 0.048}, "ground_state": {"method": "r²SCAN", "program": "dft", "energy_above_hull_meV_per_atom": 34, "magnetic_order": "none"}, "notes_on_the_results": {"notes": ["The remaining notes are on the crystal's structure and ground state.", "Learned potentials relaxed some other structures of this formula and put them higher, and DFT didn't calculate them, so one may still be lower."]}, "run_times": {"this_property": ["r²SCAN DFPT Raman tensors and χ⁽²⁾ with their ground state (26 atoms, 18 k-points, further k-points of its own for the field's response): 65 s on 16 vCPUs (AMD EPYC)."]}}